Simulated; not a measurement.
{"formula": "Gd6RuCl10", "space_group": "P-1", "property": "band gap", "method": {"name": "HSE06, without phonons or spin–orbit coupling", "program": "dft", "known_error": "In our one test on a magnet of a 4d or 5d metal HSE06's gap was about 2 eV wider than the measured one, and in 44 magnetic insulators of 3d metals it missed by 0.7 eV on average."}, "notes": ["Whether the gap is direct is judged in the zone of the magnetic cell, which is twice as large as the crystal's primitive cell and folds its bands.", "HSE06 with spin–orbit coupling isn't set up here for magnets.", "The remaining notes are on the crystal's structure and ground state.", "r²SCAN+rVV10 can choose the wrong magnetic order, or give one to a crystal that really has none."], "caution": "The crystal's structure or ground state is in some doubt; see the notes after the results.", "structure": {"cell": {"a": 7.119, "b": 8.821, "c": 8.771, "alpha": 110.85, "beta": 97.15, "gamma": 107.79}, "sites": [["Gd", "2i", 0.0168, 0.6829, 0.889], ["Gd", "2i", 0.1357, 0.0492, 0.7503], ["Gd", "2i", 0.3899, 0.1577, 0.2052], ["Ru", "1a", 0, 0, 0], ["Cl", "2i", 0.0993, 0.3727, 0.8362], ["Cl", "2i", 0.1852, 0.7276, 0.6297], ["Cl", "2i", 0.2585, 0.0763, 0.4587], ["Cl", "2i", 0.3819, 0.4794, 0.2892], ["Cl", "2i", 0.4447, 0.8238, 0.0756]], "relaxed_in": "r²SCAN+rVV10", "starting_structure": "a guess, made by putting other elements into another crystal's structure, and relaxing or resizing it with learned potentials"}, "values": {"band_gap_eV": 0.7, "gap_type": "indirect, but nearly direct", "least_direct_gap_eV": 0.73, "band_gap_with_spin_orbit_eV": null}, "ground_state": {"method": "r²SCAN+rVV10", "program": "dft", "energy_above_hull_meV_per_atom": 0, "band_gap_eV": 0.28, "magnetic_order": "antiferromagnetic"}, "notes_on_the_results": {"notes": ["The remaining notes are on the crystal's structure and ground state.", "The ground state leaves out spin–orbit coupling, which is strong on Ru, and can change or remove the moments, and with them the order and any gap."]}, "run_times": {"this_property": ["HSE06 single point with band energies, 3 runs (34 atoms, 6 k-points, bands at 7 k-points, spin-polarised): 2.5 to 3.4 min each on 32 vCPUs (Intel Xeon), summing to 9.1 min.", "PBEsol+U single point, 4 runs (34 atoms, 4 k-points, spin-polarised): 24 to 33 s each on 4 vCPUs (Intel Xeon), summing to 1.9 min.", "PBEsol+U search for the lowest filling of the orbitals (34 atoms, 4 k-points, spin-polarised, light settings): 75 s on 4 vCPUs (Intel Xeon).", "Together these used 5.0 vCPU-hours."]}}